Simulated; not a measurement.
{"formula": "Li4PbCu3F12", "space_group": "Im-3", "property": "electric field gradients and quadrupole couplings", "method": {"name": "r²SCAN+U (U = 3 eV on Cu)", "program": "dft", "known_error": "In our tests on 74 crystals, none a known magnet or with a U, 83 quadrupole couplings lay typically 10% from the measured ones, but small ones can be far off, and in four salts with nearly degenerate d orbitals Fe's Mössbauer splittings were mostly 1.6 to 3 times too large."}, "notes": ["The gradients are for atoms at rest. Vzz is the tensor's principal value of largest size. A coupling is the size of eQVzz/h, for the isotope's tabulated quadrupole moment Q (Stone, IAEA, INDC(NDS)-0833, 2021).", "Spin–orbit coupling is left out, which can move the gradients at and beside Pb. In our tests it moved some heavy elements' by next to nothing, and Bi's in Bi₂Se₃ by over half.", "The gradients are those of the magnetic state, whose order, uneven filling of the orbitals or slight distortion can give a site a gradient or an asymmetry that the structure's symmetry forbids. Where it makes a site's atoms differ, the largest is given. An NQR line leaves out the hyperfine field of that order, which would split it.", "The remaining notes are on the crystal's structure and ground state.", "In our tests on five chlorides and bromides, the gap in r²SCAN with a U was up to 1.5 eV too narrow. We have tested no fluoride, whose gap may be several eV too narrow.", "r²SCAN+U can choose the wrong magnetic order, or give one to a crystal that really has none.", "Where Cu is beyond divalent, the gap and the moments can be false: r²SCAN with a U gave both to LaCuO₃, whose films are paramagnetic metals (Wang et al., arXiv:2504.07369, 2025)."], "caution": "The crystal's structure or ground state is in some doubt; see the notes after the results.", "values": {"sites": {"Li": {"Vzz_1e21_V_per_m2": 0.066, "asymmetry": 0.0, "isotope": "7Li", "quadrupole_coupling_size_MHz": 0.064, "highest_NQR_line_MHz": 0.032}, "Pb": {"Vzz_1e21_V_per_m2": 0.0}, "Cu": {"Vzz_1e21_V_per_m2": -16.3, "asymmetry": 0.1, "Vzz_axis": "along ⟨100⟩", "isotope": "63Cu", "quadrupole_coupling_size_MHz": 86.7, "highest_NQR_line_MHz": 43.4}, "F": {"Vzz_1e21_V_per_m2": 7.2, "asymmetry": 0.04}}}, "structure": {"cell": {"a": 7.446}, "sites": [["Li", "8c", 0.25, 0.25, 0.25], ["Pb", "2a", 0, 0, 0], ["Cu", "6b", 0, 0.5, 0.5], ["F", "24g", 0, 0.175, 0.3133]], "relaxed_in": "r²SCAN+U (U = 3 eV on Cu)", "starting_structure": "a calculated one from the Alexandria database"}, "ground_state": {"method": "r²SCAN+U", "program": "dft", "energy_above_hull_meV_per_atom": 0, "magnetic_order": "ferromagnetic", "kind_of_order_is_decided_in_this_method": false}, "notes_on_the_results": {"notes": ["Among the atoms of Cu, Vzz lies along 3 different directions.", "By Löwdin's projections, Cu's d orbitals hold 9.17 electrons, and dxy + dx²−y² − (dxz + dyz)/2 − dz² is −0.75, with z along the axis of Vzz. These counts move charge from anions to cations, so they compare only between sites with like neighbours, and to about 0.03 electron. A positive imbalance makes Vzz more positive, but uneven p orbitals, which aren't counted, often outweigh it.", "The remaining notes are on the crystal's structure and ground state.", "The magnetic order is undecided, since the lowest states are too close to rank with confidence.", "The gap depends on the order: in r²SCAN+U and on the same k-points, another state, with opposed spins and no net moment, has a gap that is 0.08 eV wider.", "The electrons with a U may settle in several states, and this is the lowest that a search found in this cell."]}, "run_times": {"this_property": ["r²SCAN+U single point with electric field gradients (20 atoms, 6×6×6 k-mesh, spin-polarised): 34 s on 4 vCPUs (Intel Xeon).", "r²SCAN+U single point (20 atoms, 6×6×6 k-mesh, spin-polarised): 44 s on 4 vCPUs (Intel Xeon).", "Together these used 5.2 vCPU-minutes."]}}